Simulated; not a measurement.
{"formula": "Mo8O23", "space_group": "P2/c", "property": "electric field gradients and quadrupole couplings", "method": {"name": "r²SCAN+U (U = 2.7 eV on Mo)", "program": "dft", "known_error": "In our tests on 74 crystals, none a known magnet or with a U, 83 quadrupole couplings lay typically 10% from the measured ones, but small ones can be far off, and in four salts with nearly degenerate d orbitals Fe's Mössbauer splittings were mostly 1.6 to 3 times too large."}, "notes": ["The gradients are for atoms at rest. Vzz is the tensor's principal value of largest size. A coupling is the size of eQVzz/h, for the isotope's tabulated quadrupole moment Q (Stone, IAEA, INDC(NDS)-0833, 2021). A site's number counts its element's sites in the structure's order.", "The gradients are those of the magnetic state, whose order, uneven filling of the orbitals or slight distortion can give a site a gradient or an asymmetry that the structure's symmetry forbids. Where it makes a site's atoms differ, the largest is given. An NQR line leaves out the hyperfine field of that order, which would split it.", "The remaining notes are on the crystal's structure and ground state.", "r²SCAN+U can choose the wrong magnetic order, or give one to a crystal that really has none."], "caution": "Some of these results are doubtful; see the notes after them.", "values": {"sites": {"Mo1": {"Vzz_1e21_V_per_m2": 17.8, "asymmetry": 0.39, "isotope": "95Mo", "quadrupole_coupling_size_MHz": 9.49, "highest_NQR_line_MHz": 2.77}, "Mo2": {"Vzz_1e21_V_per_m2": 16.0, "asymmetry": 0.33, "isotope": "95Mo", "quadrupole_coupling_size_MHz": 8.49, "highest_NQR_line_MHz": 2.5}, "Mo3": {"Vzz_1e21_V_per_m2": 11.6, "asymmetry": 0.59, "isotope": "95Mo", "quadrupole_coupling_size_MHz": 6.16, "highest_NQR_line_MHz": 1.74}, "Mo4": {"Vzz_1e21_V_per_m2": -9.39, "asymmetry": 0.94, "isotope": "95Mo", "quadrupole_coupling_size_MHz": 5.0, "highest_NQR_line_MHz": 1.33}, "O1": {"Vzz_1e21_V_per_m2": -4.54, "asymmetry": 0.81, "Vzz_axis": "at 78° to its shortest bond (to Mo)", "isotope": "17O", "quadrupole_coupling_size_MHz": 2.81, "highest_NQR_line_MHz": 0.767}, "O2": {"Vzz_1e21_V_per_m2": 4.7, "asymmetry": 0.59, "Vzz_axis": "towards a neighbouring Mo", "isotope": "17O", "quadrupole_coupling_size_MHz": 2.91, "highest_NQR_line_MHz": 0.824}, "O3": {"Vzz_1e21_V_per_m2": -0.93, "asymmetry": 0.29, "Vzz_axis": "at 90° to its shortest bond (to Mo)", "isotope": "17O", "quadrupole_coupling_size_MHz": 0.576, "highest_NQR_line_MHz": 0.17}, "O4": {"Vzz_1e21_V_per_m2": 4.62, "asymmetry": 0.72, "Vzz_axis": "at 14° to its shortest bond (to Mo)", "isotope": "17O", "quadrupole_coupling_size_MHz": 2.86, "highest_NQR_line_MHz": 0.792}, "O5": {"Vzz_1e21_V_per_m2": -1.05, "asymmetry": 0.77, "Vzz_axis": "along c", "isotope": "17O", "quadrupole_coupling_size_MHz": 0.649, "highest_NQR_line_MHz": 0.178}, "O6": {"Vzz_1e21_V_per_m2": 5.16, "asymmetry": 0.7, "Vzz_axis": "towards a neighbouring Mo", "isotope": "17O", "quadrupole_coupling_size_MHz": 3.19, "highest_NQR_line_MHz": 0.888}, "O7": {"Vzz_1e21_V_per_m2": 4.55, "asymmetry": 0.62, "Vzz_axis": "towards a neighbouring Mo", "isotope": "17O", "quadrupole_coupling_size_MHz": 2.82, "highest_NQR_line_MHz": 0.794}, "O8": {"Vzz_1e21_V_per_m2": -1.21, "asymmetry": 1.0, "isotope": "17O", "quadrupole_coupling_size_MHz": 0.749, "highest_NQR_line_MHz": 0.198}, "O9": {"Vzz_1e21_V_per_m2": -4.08, "asymmetry": 0.98, "isotope": "17O", "quadrupole_coupling_size_MHz": 2.52, "highest_NQR_line_MHz": 0.67}, "O10": {"Vzz_1e21_V_per_m2": 5.67, "asymmetry": 0.84, "Vzz_axis": "at 13° to its shortest bond (to Mo)", "isotope": "17O", "quadrupole_coupling_size_MHz": 3.51, "highest_NQR_line_MHz": 0.952}, "O11": {"Vzz_1e21_V_per_m2": -1.43, "asymmetry": 0.8, "Vzz_axis": "at 87° to its shortest bond (to Mo)", "isotope": "17O", "quadrupole_coupling_size_MHz": 0.882, "highest_NQR_line_MHz": 0.241}, "O12": {"Vzz_1e21_V_per_m2": -3.94, "asymmetry": 0.64, "Vzz_axis": "at 85° to its shortest bond (to Mo)", "isotope": "17O", "quadrupole_coupling_size_MHz": 2.44, "highest_NQR_line_MHz": 0.685}}}, "structure": {"cell": {"a": 13.415, "b": 4.063, "c": 16.984, "beta": 106.32}, "sites": [["Mo", "4g", 0.0638, 0.0826, 0.4166], ["Mo", "4g", 0.1851, 0.0835, 0.746], ["Mo", "4g", 0.3145, 0.0896, 0.0794], ["Mo", "4g", 0.446, 0.0918, 0.9027], ["O", "2a", 0, 0, 0], ["O", "4g", 0.0643, -0.0048, 0.1647], ["O", "4g", 0.0655, 0.4994, 0.9162], ["O", "4g", 0.1287, -0.0047, 0.3305], ["O", "4g", 0.1918, 0.4978, 0.2458], ["O", "4g", 0.1992, -0.0047, 0.4954], ["O", "4g", 0.2604, 0.0153, 0.1631], ["O", "4g", 0.3194, 0.4909, 0.5767], ["O", "4g", 0.3262, -0.0105, 0.3275], ["O", "4g", 0.4105, 0.0026, 0.0036], ["O", "4g", 0.4476, 0.488, 0.4071], ["O", "4g", 0.4562, -0.0096, 0.1516]], "relaxed_in": "r²SCAN+U (U = 2.7 eV on Mo)", "starting_structure": "a measured one from the Crystallography Open Database"}, "ground_state": {"method": "r²SCAN+U", "program": "dft", "energy_above_hull_meV_per_atom": 1, "magnetic_order": "ferrimagnetic"}, "notes_on_the_results": {"notes": ["By Löwdin's projections, O10's p orbital along the axis of Vzz holds 1.56 electrons, and the two across it 1.71 each on average; O2's p orbital along the axis of Vzz holds 1.53 electrons, and the two across it 1.64 each on average; O6's p orbital along the axis of Vzz holds 1.53 electrons, and the two across it 1.66 each on average. These counts move charge from anions to cations, so they compare only between sites with like neighbours, and to about 0.03 electron. So small an imbalance says little about the gradient.", "Where the asymmetry is near 1, Vzz's sign and axis say little.", "The remaining notes are on the crystal's structure and ground state.", "Where a spin is spread over several atoms, as here, the gap in r²SCAN+U was mostly from a tenth to nearly all of HSE06's in our tests."]}, "run_times": {"this_property": ["r²SCAN+U single point with electric field gradients (62 atoms, 48 k-points, spin-polarised): 2.7 min on 16 vCPUs (AMD EPYC).", "r²SCAN+U single point (62 atoms, 48 k-points, spin-polarised): 4.4 min on 16 vCPUs (Intel Xeon).", "Together these used 1.9 vCPU-hours."]}}